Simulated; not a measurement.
{"formula": "YScSe3", "space_group": "C2/m", "property": "point defect", "of": {"defect": "Zr on Y's site"}, "method": {"name": "HSE06 supercell at one k-point, with the atoms held where r²SCAN+rVV10 left them after a search in PBEsol, and corrected for its size", "program": "VASP 6.6.1, with our DFT code for the band gap and the permittivities, and pydefect 0.10.1 for the correction"}, "notes": ["Charges from +1 to −1 were calculated, in a supercell of 50 atoms whose images lie 11.0 Å apart. There, at one mean-value k-point, away from Γ, VASP relaxed eleven defect structures with PBEsol, and then, with r²SCAN+rVV10, the best at each charge that the defect held. A relaxation stops, often at its first step in the second functional, once it is predicted to gain under 4 meV more in the first or 8 meV in the second, and that gain is counted. One that runs out of steps may have up to 50 meV left. The size correction (after Kumagai and Oba) uses a static permittivity of 18 to 26 by axis.", "Only the nearest neighbours are listed, so longer bonds may be left out.", "A shallow level's depth isn't the hybrid's own, since the model takes its mass and permittivity from the study in r²SCAN."], "caution": "Some of these results are doubtful; see the notes after them.", "structure": {"cell": {"a": 6.822, "b": 12.063, "c": 6.68, "beta": 109.79}, "sites": [["Y", "4g", 0, 0.3318, 0], ["Sc", "2a", 0, 0, 0], ["Sc", "2d", 0, 0.5, 0.5], ["Se", "4i", 0.25, 0, 0.743], ["Se", "8j", 0.244, 0.156, 0.2535]], "relaxed_in": "r²SCAN+rVV10", "starting_structure": "a calculated one from the Alexandria database"}, "values": {"host_band_gap_eV": 1.44, "stable_charges": [1, 0], "transition_levels": [{"charges": "+1/0", "above_valence_band_eV": 1.43, "below_conduction_band_eV": 0.01, "kind": "shallow donor"}]}, "ground_state": {"method": "r²SCAN+rVV10", "program": "our DFT code", "energy_above_hull_meV_per_atom": 25, "magnetic_order": "none"}, "notes_on_the_results": {"notes": ["VASP then ran HSE06 on three of the defect's structures and on the perfect cell, with the atoms held. Those are the states that were stable in r²SCAN or might become so, with any other spin that lay lowest in PBEsol but that neither of the two could hold, and the hybrid hasn't tested any other charge. The valence-band top is the perfect cell's highest level, moved by r²SCAN's step from its k-point to the true top, and the gap of 1.4 eV is HSE06's by our DFT code.", "As the Fermi level rises through the gap, the defect's charge goes from +1 to 0. (+1/0) is shallow: no deeper state of its electron was found, and a hydrogen-like model with a calculated band mass of 0.42 free-electron masses binds it by roughly 0.013 eV. No negative state was found to be stable in the gap (though the crossing (+1/−1) lies only 0.13 eV inside the conduction band).", "Counting from the valence-band top, the study from r²SCAN+rVV10's energies, in the same gap, has (+1/0) at 1.29 eV.", "At a charge of +1, it has 6 Se at 2.69 to 2.77 Å, where Y had 6 Se at 2.82 to 2.87 Å.", "Where Zr has a partly filled d or f shell, its levels are less sure, since its structures and spins come from semilocal functionals, and a hybrid too can misplace such a shell. At a charge of −1 the extra electrons spread widely from each of the search's usual starting structures that settled in PBEsol, whose conduction band lies too low. So four distorted starting structures were relaxed again at a k-point where that band lies 0.38 eV higher. None gave a settled structure with those electrons localised in the gap. A DX centre isn't ruled out.", "The remaining notes are on the crystal's structure and ground state.", "At its size, the gap in r²SCAN+rVV10 is typically 20 to 40% too narrow, by our tests, and can be under half the real one."], "on_the_method": {"known_error": "Twenty donors' levels were 0.13 eV from measured ones on average, but the eight deeper than 0.1 eV were 0.3 off and the worst 1.2."}}, "run_times": {"this_property": ["Our DFT code, r²SCAN single point, 2 runs (10 atoms): 8 s (36 k-points) and 21 s (180 k-points) on 4 vCPUs (AMD EPYC).", "Our DFT code, r²SCAN single point with band energies, 3 runs (10 atoms): from 12 s (80 k-points, bands at 4 k-points) to 25 s (36 k-points, bands at 68 k-points) on 4 vCPUs (AMD EPYC), summing to 50 s.", "Our DFT code, HSE06 single point (10 atoms, 4×4×4 k-mesh): 78 s on 16 vCPUs (AMD EPYC).", "Our DFT code, r²SCAN DFPT Γ-point phonons, permittivity and Born charges with their ground state (10 atoms, 4×4×4 k-mesh, further k-points of its own for the field's response): 65 s on 16 vCPUs (AMD EPYC).", "pydefect, finite-size charge corrections, 13 runs: 2 to 3 s each on 4 vCPUs, summing to 30 s.", "Its runs, timed or not, include those on the perfect crystal, and the semilocal search for the defect's structures."]}}